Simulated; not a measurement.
{"material": "amorphous Si₅₅Ge₄₅ oxide", "nominal_atomic_percent": {"Ge": 15.0, "O": 66.67, "Si": 18.33}, "how_its_cells_were_made": "The learned potential PET-MAD-S 1.6 cooled 6 melts of about 100 atoms (starting temperature 3700 to 4300 K) at 82 to 94 K/ps, with its pressure corrected to DFT's, to 45% of their starting temperature, and then to 300 K in a few ps. VASP, in r²SCAN+rVV10 without spin, then relaxed each glass's atoms and volume at 0 K. Springs kept the hot anions from pairing. So fast a quench leaves more disorder than a real glass has, and the composition may really crystallise or unmix.", "cell": "Number 5 of 6. One cell's values scatter about the glass's.", "atoms_in_the_cell": {"Ge": 15, "O": 66, "Si": 18}, "structure": {"method": "A learned potential's quench, last relaxed in r²SCAN+rVV10 by our DFT code.", "cubic_cell_side_angstrom": 11.558, "positions_angstrom": {"Ge": [[1.82, 0.28, 4.54], [10.69, 1.01, 1.05], [1.46, 2.48, 11.02], [9.28, 11.44, 7.39], [8.5, 0.77, 10.31], [2.67, 2.61, 2.41], [8.0, 10.0, 4.41], [7.15, 8.78, 1.8], [10.75, 8.98, 8.55], [5.89, 4.26, 9.16], [10.46, 2.82, 7.19], [1.97, 11.36, 0.74], [3.32, 6.26, 8.52], [4.44, 2.78, 11.5], [4.73, 1.61, 7.88]], "O": [[0.89, 8.47, 1.83], [2.34, 10.99, 10.65], [0.14, 6.28, 10.92], [9.82, 0.72, 2.6], [10.2, 9.19, 0.81], [9.04, 5.87, 4.5], [9.67, 3.98, 6.19], [3.3, 8.41, 0.79], [9.21, 11.17, 4.9], [8.04, 2.45, 10.29], [9.3, 0.39, 0.21], [0.66, 2.78, 7.12], [1.39, 0.72, 8.61], [9.97, 3.36, 8.75], [11.44, 5.85, 5.77], [7.93, 10.08, 2.67], [2.68, 6.01, 10.12], [7.56, 11.29, 7.28], [4.08, 3.27, 1.61], [5.37, 9.83, 7.45], [3.36, 10.81, 1.64], [3.09, 2.56, 10.34], [1.53, 3.85, 2.76], [10.84, 4.04, 3.9], [3.99, 7.85, 8.41], [4.94, 10.21, 11.14], [4.72, 5.24, 8.3], [7.59, 4.75, 9.21], [3.62, 8.76, 5.89], [5.4, 4.06, 10.84], [0.14, 0.66, 4.39], [7.04, 11.41, 10.21], [0.47, 9.84, 9.35], [8.51, 8.39, 4.87], [6.44, 10.39, 5.07], [2.05, 6.15, 7.3], [7.68, 8.81, 0.14], [9.64, 4.44, 10.98], [9.55, 8.66, 9.78], [3.22, 2.42, 7.6], [10.88, 9.94, 3.38], [9.31, 6.84, 0.17], [11.4, 7.53, 7.83], [11.12, 2.64, 1.57], [9.59, 0.26, 9.07], [0.38, 11.26, 1.36], [1.33, 4.13, 11.5], [2.13, 6.23, 1.19], [5.96, 2.77, 8.25], [2.15, 1.61, 0.98], [7.57, 7.29, 2.66], [10.19, 7.57, 2.91], [1.19, 8.05, 5.56], [9.94, 1.28, 6.6], [2.81, 7.78, 3.43], [2.17, 10.18, 4.2], [4.64, 0.44, 9.18], [2.13, 0.59, 6.19], [5.25, 1.25, 0.06], [2.84, 1.41, 3.64], [10.92, 5.21, 1.6], [0.07, 1.49, 10.89], [5.24, 0.72, 6.47], [5.47, 9.14, 1.95], [10.11, 9.9, 7.2], [2.78, 10.1, 8.1]], "Si": [[8.82, 7.27, 3.73], [2.3, 7.7, 1.86], [6.16, 10.94, 6.57], [10.93, 8.83, 2.22], [4.31, 9.65, 0.96], [10.41, 11.43, 3.79], [1.81, 1.65, 7.35], [10.26, 4.98, 5.07], [3.92, 9.14, 7.45], [0.75, 6.9, 6.63], [2.45, 8.69, 4.76], [8.79, 3.78, 9.78], [9.22, 8.4, 11.34], [1.75, 10.79, 9.15], [1.62, 5.71, 11.29], [11.47, 3.93, 2.44], [10.39, 5.66, 0.14], [5.48, 0.06, 10.52]]}}, "density": {"method": "The volume that VASP's r²SCAN+rVV10 gave after the learned potential's quench.", "known_error": "It was 4% from the measured density (root mean square) in 45 oxide glasses and dense films.", "g_per_cm3": 2.85}, "thermal_conductivity": {"method": "Calculated by the harmonic theory of Allen and Feldman, in r²SCAN+rVV10 without spin, by our plane-wave PAW DFT code. That relaxed the cell's atoms again at its volume, to 0.003 eV/Å, and found its force constants by perturbation theory, at 500 eV and Γ. They were interpolated to 4×4×4 wavevectors, with the long-ranged forces of the Born charges. A mode's diffusivity sums its couplings to the others by the heat flux, and we gave that sum's delta function a Gaussian's standard deviation of 1.4 meV, which is four spacings of the lower half of the modes. The modes have Bose–Einstein statistics, and the structure is frozen at every temperature. Anharmonicity, the long free paths of sound waves, any electrons' heat and a film's interfaces are left out.", "known_error": "It usually reads low, and it failed its check on films. For about 55 bulk oxide glasses at room temperature, it gave a median 0.8 of the measured value, and 0.65 to 1.1 for eight in ten. About a quarter of those were measured as diffusivities, which we multiplied by our own heat capacities. For 19 oxide and nitride films the median was 0.8 too, but that range was 0.5 to 1.6, and it predicted the changes between one laboratory's films no better than assuming none. In–Zn and In–Ga–Zn oxides read 0.45 to 0.75, and no oxide of Hf or Zr could be checked. Other temperatures are nearly unchecked, and the cold values can be much lower still, as Si₃N₄'s was at 100 K.", "at_300_k_w_per_m_k": 0.655, "along_x_y_and_z_at_300_k_w_per_m_k": [0.677, 0.626, 0.662], "by_temperature_w_per_m_k": {"100 K": 0.389, "150 K": 0.503, "200 K": 0.572, "250 K": 0.62, "300 K": 0.655, "400 K": 0.704, "500 K": 0.736, "600 K": 0.756}}, "dielectric_response": {"method": "Perturbation theory in r²SCAN+rVV10 by our DFT code, on a shifted 2×2×2 mesh, with the ions' part from the harmonic modes at Γ. One soft mode can dominate that part in a cell.", "known_error": "These weren't themselves checked against measurements. In 356 oxide cells both constants were a median 2% above those of a method in VASP, whose static constant erred by about 25% against measured oxides. That one was 1.6 to 1.8 times too high for five of nine films with much La or Zr, and only 0.4 to 0.6 of the four highest measured constants, those of Nb₂O₅, SrTa₂O₆, LaLuO₃ and a bismuth borate.", "electronic_dielectric_constant": 2.32, "static_dielectric_constant": 4.51, "mean_born_charges_e": {"Ge": 3.19, "O": -1.63, "Si": 3.31}}, "run_times": ["r²SCAN+rVV10 relaxation, perturbation theory with a field and Allen–Feldman sums in our DFT code (99 atoms): 889 s on 16 vCPUs (AMD EPYC)."]}